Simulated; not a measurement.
{"formula": "Cu6AuSn", "space_group": "P-6m2", "property": "orbital make-up of the electronic states", "method": {"name": "r²SCAN, with Löwdin's projections of the states", "program": "our DFT code", "known_error": "In our tests on 61 crystals, our DFT code and VASP agreed within 0.05 eV on a centre and 1 point on a share nine times in ten, but another choice of orbitals often changes a share by 10 to 60% of itself, and typically moves a centre by 0.1 eV, or by 0.3 for an early metal's d and 0.7 for a metal's p."}, "notes": ["Our DFT code projects the states on free atoms' orbitals, made orthogonal by Löwdin's method, and our own script averages over energy, so counts and shares are approximate.", "A shell's centre is the mean energy of the middle 80% of its filled states, over all its element's atoms, and its marks are the means around their 10% and 90% points. Its count includes its share of the bonds, so a formally empty shell has one too.", "Energies are from the Fermi level, and states are counted down to −12 eV, or −17 for Sn 5s and Sn 5p. A shell may have gaps between its marks, so its centre is a mean and needn't be a level. Weight in a distant band can pull a mark far out, and the centre too.", "Densities of states are of both spins, and are converged to about 5%, except beside narrow peaks and in dips. Those at the Fermi level are averaged over about 0.1 eV, so beside a steep edge they take in its tail.", "These states are calculated without spin–orbit coupling, which would split Au 5d and Sn 5p."], "caution": "Some of these results are doubtful; see the notes after them.", "structure": {"cell": {"a": 5.363, "c": 4.328}, "sites": [["Cu", "3j", 0.5084, 0.4916, 0], ["Cu", "3k", 0.8265, 0.1735, 0.5], ["Au", "1a", 0, 0, 0], ["Sn", "1d", "1/3", "2/3", 0.5]], "relaxed_in": "r²SCAN", "starting_structure": "a calculated one from the Alexandria database"}, "values": {"filled_shells": {"Cu 3d": {"electrons_per_atom": 9.8, "centre_eV": -3.12, "lower_mark_eV": -4.6, "upper_mark_eV": -2.1}, "Au 5d": {"electrons_per_atom": 9.7, "centre_eV": -5.06, "lower_mark_eV": -6.2, "upper_mark_eV": -2.4}, "Sn 5s": {"electrons_per_atom": 1.5, "centre_eV": -8.21, "lower_mark_eV": -10.5, "upper_mark_eV": -1.7}, "Sn 5p": {"electrons_per_atom": 3.4, "centre_eV": -4.19, "lower_mark_eV": -7.3, "upper_mark_eV": -0.7}}, "states_at_the_fermi_level_per_eV_per_atom": 0.31, "mean_states_per_eV_per_atom_in_ranges_from_the_fermi_level": {"−1.5 to 0 eV": 0.34, "−0.3 to 0 eV": 0.28, "0 to 0.3 eV": 0.31, "0 to 1.5 eV": 0.26}, "shares_at_the_fermi_level_percent": {"Cu 3d": 24, "Sn 5p": 19, "Au 5d": 3, "Sn 5s": 3, "the rest": 51}, "states_at_the_fermi_level_per_eV_per_atom_of_its_element": {"Cu 3d": 0.099, "Au 5d": 0.081, "Sn 5s": 0.073, "Sn 5p": 0.46}}, "ground_state": {"method": "r²SCAN", "program": "our DFT code", "energy_above_hull_meV_per_atom": 32, "magnetic_order": "none"}, "notes_on_the_results": {"notes": ["Within 1.5 eV of the Fermi level the density of states, per eV and atom and averaged over about 0.1 eV, is highest (0.48) at the lower end of that range. Within 1.5 eV of the Fermi level it is lowest (0.21) at the upper end of that range.", "The rest of the states lies in shells that aren't named, such as most elements' outer s, or in no orbital, as between the atoms. At the Fermi level it is so large that the named shells are a poor description. Most metals' empty p shells aren't projected on, so their neighbours' counts and shares take in part of that weight.", "The remaining notes are on the crystal's structure and ground state.", "The crystal's relaxation began in space group Amm2 with 8 atoms in the primitive cell, and ended within 0.03 Å of the higher symmetry of space group P-6m2."]}, "run_times": {"this_property": ["Our DFT code, r²SCAN single point with density of states (8 atoms, 8×8×8 k-mesh, 2,940-point k-mesh for the density of states): 37 s on 16 vCPUs (AMD EPYC)."]}}